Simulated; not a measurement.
{"formula": "CaRh2Al", "space_group": "P4/mmm", "property": "orbital make-up of the electronic states", "method": {"name": "r²SCAN, with Löwdin's projections of the states", "program": "our DFT code", "known_error": "In our tests on 61 crystals, our DFT code and VASP agreed within 0.05 eV on a centre and 1 point on a share nine times in ten, but another choice of orbitals often changes a share by 10 to 60% of itself, and typically moves a centre by 0.1 eV, or by 0.3 for an early metal's d and 0.7 for a metal's p."}, "notes": ["Our DFT code projects the states on free atoms' orbitals, made orthogonal by Löwdin's method, and our own script averages over energy, so counts and shares are approximate.", "A shell's centre is the mean energy of the middle 80% of its filled states, over all its element's atoms, and its marks are the means around their 10% and 90% points. Its count includes its share of the bonds, so a formally empty shell has one too.", "Energies are from the Fermi level, and states are counted down to −12 eV, or −17 for Al 3p. A shell may have gaps between its marks, so its centre is a mean and needn't be a level. Weight in a distant band can pull a mark far out, and the centre too.", "Densities of states are of both spins, and are converged to about 5%, except beside narrow peaks and in dips. Those at the Fermi level are averaged over about 0.1 eV, so beside a steep edge they take in its tail.", "The rest of the states lies in shells that aren't named, such as most elements' outer s, or in no orbital, as between the atoms. Most metals' empty p shells aren't projected on, so their neighbours' counts and shares take in part of that weight.", "The empty d shell of Ca is projected on for the shares, and not for the counts.", "The d shell of Ca is wide enough to take in part of the neighbours' states, so its weight at the Fermi level can be too high."], "values": {"filled_shells": {"Rh 4d": {"electrons_per_atom": 8.7, "centre_eV": -2.1, "lower_mark_eV": -3.9, "upper_mark_eV": -0.8}, "Al 3p": {"electrons_per_atom": 2.0, "centre_eV": -3.5, "lower_mark_eV": -6.3, "upper_mark_eV": -0.7}}, "states_at_the_fermi_level_per_eV_per_atom": 0.37, "mean_states_per_eV_per_atom_in_ranges_from_the_fermi_level": {"−1.5 to 0 eV": 1.12, "−0.3 to 0 eV": 0.43, "0 to 0.3 eV": 0.3, "0 to 1.5 eV": 0.33}, "shares_at_the_fermi_level_percent": {"Rh 4d": 52, "Al 3p": 18, "Ca 3d": 13, "the rest": 17}, "states_at_the_fermi_level_per_eV_per_atom_of_its_element": {"Ca 3d": 0.19, "Rh 4d": 0.38, "Al 3p": 0.27}}, "structure": {"cell": {"a": 3.109, "c": 6.69}, "sites": [["Ca", "1a", 0, 0, 0], ["Rh", "2h", 0.5, 0.5, 0.2927], ["Al", "1b", 0, 0, 0.5]], "relaxed_in": "r²SCAN", "starting_structure": "a calculated one from the Alexandria database"}, "ground_state": {"method": "r²SCAN", "program": "our DFT code", "energy_above_hull_meV_per_atom": 99, "magnetic_order": "none"}, "notes_on_the_results": {"notes": ["Within 1.5 eV of the Fermi level the density of states, per eV and atom and averaged over about 0.1 eV, is highest (1.88) at −0.85 eV. Within 1.5 eV of the Fermi level it is lowest (0.19) at +0.45 eV."]}, "run_times": {"this_property": ["Our DFT code, r²SCAN single point with density of states, 2 runs (4 atoms, 726 k-points, 4,410-point k-mesh for the density of states): 19 s each on 4 vCPUs (AMD EPYC).", "Of these, the runs added for the analysis of the shells (methods run: r²SCAN) used 76 vCPU-seconds.", "Of these, the runs added for the analysis of the Fermi level (methods run: r²SCAN) used 76 vCPU-seconds.", "A calculation may also rest on runs that weren't added for it."]}}